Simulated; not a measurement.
{"formula": "La6Ge3I5", "space_group": "C2/m", "property": "orbital make-up of the electronic states", "method": {"name": "r²SCAN+rVV10, with Löwdin's projections of the states", "program": "our DFT code", "known_error": "In our tests on 61 crystals, our DFT code and VASP agreed within 0.05 eV on a centre and 1 point on a share nine times in ten, but another choice of orbitals often changes a share by 10 to 60% of itself, and typically moves a centre by 0.1 eV, or by 0.3 for an early metal's d and 0.7 for a metal's p."}, "notes": ["Our DFT code projects the states on free atoms' orbitals, made orthogonal by Löwdin's method, and our own script averages over energy, so counts and shares are approximate.", "A shell's centre is the mean energy of the middle 80% of its filled states, over all its element's atoms, and its marks are the means around their 10% and 90% points. Its count includes its share of the bonds, so a formally empty shell has one too.", "Energies are from the Fermi level, and states are counted down to −12 eV, or −17 for La 5d, Ge 4s, Ge 4p and I 5p. A shell may have gaps between its marks, so its centre is a mean and needn't be a level. Weight in a distant band can pull a mark far out, and the centre too.", "Densities of states are of both spins, and are converged to about 5%, except beside narrow peaks and in dips. Those at the Fermi level are averaged over about 0.1 eV, so beside a steep edge they take in its tail.", "The rest of the states lies in shells that aren't named, such as most elements' outer s, or in no orbital, as between the atoms. Most metals' empty p shells aren't projected on, so their neighbours' counts and shares take in part of that weight.", "The d shell of La is wide enough to take in part of the neighbours' states, so its weight in the filled states and at the Fermi level can be too high.", "The f shell of La is empty in the free atom, so its count is mixed in from other states, and its weight in the filled states and at the Fermi level depends much on the projection.", "These states are calculated without spin–orbit coupling, which would split I 5p."], "structure": {"cell": {"a": 19.436, "b": 4.438, "c": 14.962, "beta": 128.15}, "sites": [["La", "4i", 0.0676, 0, 0.7092], ["La", "4i", 0.1837, 0, 0.0523], ["La", "4i", 0.4509, 0, 0.8307], ["Ge", "2a", 0, 0, 0], ["Ge", "4i", 0.3731, 0, 0.1257], ["I", "2d", 0, 0.5, 0.5], ["I", "4i", 0.1311, 0, 0.3803], ["I", "4i", 0.2458, 0, 0.7357]], "relaxed_in": "r²SCAN+rVV10", "starting_structure": "a measured one from the Crystallography Open Database"}, "values": {"filled_shells": {"La 5d": {"electrons_per_atom": 2.0, "centre_eV": -2.45, "lower_mark_eV": null, "upper_mark_eV": -0.6}, "La 4f": {"electrons_per_atom": 0.1, "centre_eV": -1.87, "lower_mark_eV": -4.9, "upper_mark_eV": -0.7}, "Ge 4s": {"electrons_per_atom": 1.4, "centre_eV": -7.54, "lower_mark_eV": -7.8, "upper_mark_eV": -7.0}, "Ge 4p": {"electrons_per_atom": 3.1, "centre_eV": -1.3, "lower_mark_eV": -2.0, "upper_mark_eV": -0.9}, "I 5p": {"electrons_per_atom": 5.2, "centre_eV": -4.2, "lower_mark_eV": -5.0, "upper_mark_eV": -3.4}}, "states_at_the_fermi_level_per_eV_per_atom": 0.23, "mean_states_per_eV_per_atom_in_ranges_from_the_fermi_level": {"−1.5 to 0 eV": 0.69, "−0.3 to 0 eV": 0.21, "0 to 0.3 eV": 0.28, "0 to 1.5 eV": 0.6}, "shares_at_the_fermi_level_percent": {"La 5d": 84, "Ge 4p": 5, "La 4f": 5, "I 5p": 3, "the rest": 3}, "states_at_the_fermi_level_per_eV_per_atom_of_its_element": {"La 5d": 0.44, "La 4f": 0.027, "Ge 4s": 0.0, "Ge 4p": 0.057, "I 5p": 0.019}}, "ground_state": {"method": "r²SCAN+rVV10", "program": "our DFT code", "energy_above_hull_meV_per_atom": 0, "magnetic_order": "none"}, "notes_on_the_results": {"notes": ["Part of La 5d lies far down, among the s bands, which pull its lower mark down to −7.5 eV, so that isn't given as a value.", "Within 1.5 eV of the Fermi level the density of states, per eV and atom and averaged over about 0.1 eV, is highest (2.16) at the upper end of that range. Unaveraged, it is under 0.002, as in a gap or a very light band, from about −0.68 to −0.43 eV."]}, "run_times": {"this_property": ["Our DFT code, r²SCAN+rVV10 single point with density of states (14 atoms, 8×8×8 k-mesh, 16×16×16 k-mesh for the density of states): 7.8 min on 16 vCPUs (AMD EPYC)."]}}